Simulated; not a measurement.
{"formula": "ScAs", "space_group": "Fm-3m", "property": "core-level shift in X-ray photoemission", "of": {"line": "Sc 2p", "reference": "scandium, in space group 194"}, "method": {"name": "r²SCAN without spin–orbit coupling, with a core electron lifted to the Fermi level on one atom in a supercell of 32 atoms, and the valence electrons relaxed (ΔSCF). Our own script subtracts the reference crystal's result", "program": "VASP 6.6.1", "known_error": "In our tests on 43 lines of metals it missed the measured shifts by 0.3 eV on average, and Pd's and Pt's in intermetallics were about 0.6 too high."}, "notes": ["A positive shift is a higher binding energy than the reference's. The initial-state part is from the level's depth in the ground state, and the screening part is positive where the hole is screened less well than in the reference. Satellites, vibrations and surfaces are left out.", "The level's depth is from the crystal's own cell, and the screening part from two runs of the supercell with the same settings, with the hole and without. There the hole's atom is a species of its own, and the others may have softer PAW files.", "The reference was calculated at its measured structure."], "caution": "Some of these results are doubtful; see the notes after them.", "structure": {"cell": {"a": 5.475}, "sites": [["Sc", "4a", 0, 0, 0], ["As", "4b", 0.5, 0.5, 0.5]], "relaxed_in": "r²SCAN", "starting_structure": "a measured one from the Crystallography Open Database"}, "values": {"binding_energy_from_the_fermi_level_eV": 399.4, "binding_energy_shift_eV": 1.1, "initial_state_part_eV": 0.42, "screening_part_eV": 0.69, "counted_from": "the Fermi level", "reference_counted_from": "the Fermi level"}, "ground_state": {"method": "r²SCAN", "program": "our DFT code", "energy_above_hull_meV_per_atom": 0, "magnetic_order": "none"}, "notes_on_the_results": {"notes": ["The supercell has few carriers with which to screen the hole, and its Fermi level rises by 0.3 eV, so the energy may be too high by up to that much."]}, "run_times": {"this_property": ["VASP, r²SCAN ground state with its core levels, 2 runs (2 atoms): 26 s (5,200 k-points) and 31 s (17×17×17 k-mesh) on 16 vCPUs (AMD EPYC).", "VASP, r²SCAN ΔSCF core-level binding energy from a ground state and a core-hole run, 2 runs: 8.3 min (32 atoms, 32 k-points) and 11 min (36 atoms, 48 k-points) on 16 vCPUs (Intel Xeon).", "Together these used 5.4 vCPU-hours.", "Its runs, timed or not, include those on its reference."]}}